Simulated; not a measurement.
{"material": "amorphous Sn₅₇In₂₀Ga₁₄Al₉ oxide", "nominal_atomic_percent": {"Al": 3.23, "Ga": 5.03, "In": 7.18, "O": 64.09, "Sn": 20.47}, "how_its_cells_were_made": "The learned potential PET-MAD-S 1.6 cooled 6 melts of about 103 atoms (starting temperature 3200 to 3900 K) at 70 to 86 K/ps, with its pressure corrected to DFT's, to 45% of their starting temperature, and then to 300 K in a few ps. VASP, in r²SCAN+rVV10 without spin, then relaxed each glass's atoms and volume at 0 K. Springs kept the hot anions from pairing. So fast a quench leaves more disorder than a real glass has, and the composition may really crystallise or unmix.", "cell": "Number 3 of 6. One cell's values scatter about the glass's.", "atoms_in_the_cell": {"Al": 3, "Ga": 6, "In": 7, "O": 66, "Sn": 21}, "structure": {"method": "A learned potential's quench, last relaxed in r²SCAN+rVV10 by our DFT code.", "cubic_cell_side_angstrom": 10.742, "positions_angstrom": {"Al": [[2.69, 10.23, 7.75], [8.85, 9.34, 0.25], [9.75, 6.62, 9.27]], "Ga": [[0.45, 8.03, 0.67], [1.39, 4.65, 10.59], [7.82, 4.38, 9.69], [9.13, 1.87, 9.94], [4.18, 4.71, 3.6], [1.75, 1.54, 9.74]], "In": [[3.52, 1.89, 1.58], [6.01, 10.72, 1.85], [10.25, 7.11, 6.22], [2.13, 7.04, 9.05], [9.92, 10.09, 8.28], [0.86, 5.94, 3.34], [6.59, 3.43, 1.96]], "O": [[4.39, 6.4, 2.65], [8.47, 0.3, 6.74], [4.97, 7.84, 0.19], [7.24, 8.71, 10.25], [4.72, 3.48, 8.82], [9.98, 8.43, 9.69], [6.08, 8.23, 6.95], [9.86, 1.62, 2.45], [4.43, 1.0, 3.3], [4.49, 3.78, 1.8], [3.44, 2.69, 5.56], [5.68, 3.61, 4.01], [4.08, 10.07, 8.93], [0.45, 6.31, 7.92], [2.35, 0.52, 0.53], [0.15, 2.0, 0.06], [1.62, 10.13, 3.4], [8.24, 2.88, 5.21], [3.03, 5.79, 10.64], [0.51, 6.38, 10.39], [8.26, 4.48, 2.65], [7.81, 9.75, 1.79], [7.24, 1.6, 2.47], [7.37, 4.43, 7.82], [1.16, 0.09, 8.57], [10.49, 4.06, 3.83], [9.33, 7.73, 1.35], [10.53, 9.79, 1.1], [2.78, 8.32, 7.52], [4.79, 10.69, 5.74], [2.29, 10.46, 5.94], [9.48, 9.99, 4.0], [2.39, 4.54, 3.83], [4.37, 9.32, 2.44], [9.57, 6.8, 4.11], [1.56, 7.47, 2.19], [7.26, 2.25, 9.18], [6.43, 10.49, 8.25], [8.9, 0.09, 9.93], [1.77, 2.03, 2.79], [7.0, 8.7, 4.5], [10.54, 9.14, 6.52], [1.3, 3.58, 6.4], [8.46, 3.2, 0.4], [9.68, 4.68, 9.29], [3.15, 5.54, 7.57], [9.69, 2.34, 8.08], [1.36, 6.94, 5.16], [4.02, 8.23, 4.83], [0.65, 4.63, 1.51], [2.72, 3.11, 0.06], [2.21, 8.45, 10.64], [8.24, 6.15, 10.23], [5.78, 6.66, 8.89], [8.71, 7.19, 7.72], [4.56, 5.79, 5.21], [10.69, 1.45, 5.02], [6.96, 7.05, 2.49], [6.27, 4.82, 0.24], [1.49, 3.71, 8.9], [5.88, 2.09, 6.91], [9.62, 5.05, 6.24], [5.24, 1.28, 0.29], [6.88, 0.63, 4.7], [3.2, 1.52, 8.27], [7.12, 6.02, 5.27]], "Sn": [[5.59, 8.73, 8.99], [7.86, 2.35, 7.2], [5.24, 1.9, 5.01], [0.75, 0.57, 1.74], [6.98, 6.34, 7.3], [3.1, 3.48, 7.46], [4.35, 4.36, 10.55], [3.4, 7.78, 1.4], [9.86, 3.5, 1.8], [6.78, 6.97, 0.46], [8.63, 4.83, 4.57], [0.47, 10.28, 5.08], [6.71, 10.01, 6.21], [10.66, 4.18, 7.7], [3.09, 6.9, 6.08], [5.28, 1.32, 8.93], [3.53, 10.07, 4.23], [8.54, 8.34, 3.09], [5.68, 7.19, 4.12], [8.65, 1.19, 4.01], [1.39, 2.92, 4.54]]}}, "density": {"method": "The volume that VASP's r²SCAN+rVV10 gave after the learned potential's quench.", "known_error": "It was 4% from the measured density (root mean square) in 45 oxide glasses and dense films.", "g_per_cm3": 6.5}, "thermal_conductivity": {"method": "Calculated by the harmonic theory of Allen and Feldman, in r²SCAN+rVV10 without spin, by our plane-wave PAW DFT code. That relaxed the cell's atoms again at its volume, to 0.003 eV/Å, and found its force constants by perturbation theory, at 500 eV and Γ. They were interpolated to 4×4×4 wavevectors, with the long-ranged forces of the Born charges. A mode's diffusivity sums its couplings to the others by the heat flux, and we gave that sum's delta function a Gaussian's standard deviation of 1.1 meV, which is four spacings of the lower half of the modes. The modes have Bose–Einstein statistics, and the structure is frozen at every temperature. Anharmonicity, the long free paths of sound waves, any electrons' heat and a film's interfaces are left out.", "known_error": "It usually reads low, and it failed its check on films. For about 55 bulk oxide glasses at room temperature, it gave a median 0.8 of the measured value, and 0.65 to 1.1 for eight in ten. About a quarter of those were measured as diffusivities, which we multiplied by our own heat capacities. For 19 oxide and nitride films the median was 0.8 too, but that range was 0.5 to 1.6, and it predicted the changes between one laboratory's films no better than assuming none. In–Zn and In–Ga–Zn oxides read 0.45 to 0.75, and no oxide of Hf or Zr could be checked. Other temperatures are nearly unchecked, and the cold values can be much lower still, as Si₃N₄'s was at 100 K.", "at_300_k_w_per_m_k": 0.887, "along_x_y_and_z_at_300_k_w_per_m_k": [0.923, 0.839, 0.898], "by_temperature_w_per_m_k": {"100 K": 0.453, "150 K": 0.621, "200 K": 0.742, "250 K": 0.827, "300 K": 0.887, "400 K": 0.96, "500 K": 1.0, "600 K": 1.02}}, "dielectric_response": {"method": "Perturbation theory in r²SCAN+rVV10 by our DFT code, on a shifted 2×2×2 mesh, with the ions' part from the harmonic modes at Γ. One soft mode can dominate that part in a cell.", "known_error": "These weren't themselves checked against measurements. In 356 oxide cells both constants were a median 2% above those of a method in VASP, whose static constant erred by about 25% against measured oxides. That one was 1.6 to 1.8 times too high for five of nine films with much La or Zr, and only 0.4 to 0.6 of the four highest measured constants, those of Nb₂O₅, SrTa₂O₆, LaLuO₃ and a bismuth borate.", "electronic_dielectric_constant": 4.34, "static_dielectric_constant": 15.1, "mean_born_charges_e": {"Al": 3.2, "Ga": 3.22, "In": 3.33, "O": -2.1, "Sn": 4.1}}, "run_times": ["r²SCAN+rVV10 relaxation, perturbation theory with a field and Allen–Feldman sums in our DFT code (103 atoms): 713 s on 16 vCPUs (AMD EPYC)."]}